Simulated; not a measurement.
{"material": "amorphous Lu₁O₁.₂₉N₀.₁₄ on monolayer MoS₂", "family": "amorphous insulators on monolayer channels", "design": {"channel": "MoS2", "host": "Lu", "guest": null, "share": 0.3, "nitrogen": 0.1}, "what": "one periodic stack of amorphous Lu₁O₁.₂₉N₀.₁₄ and monolayer MoS₂, with two interfaces", "formula": "Lu45Mo12H8N7O61S24", "method": "A stack is periodic, with one perfect trigonal prismatic sheet of 12 formula units between the two faces of a film of the insulator. The film was melted and quenched alone by the learned potential PET-MAD, with every mass set to 25 u, and four hydrogens on each face, which extra anions balance (two H₂O in an oxide). Restraints kept it within 21 Å, the anions apart, and each hydrogen on an anion near its face. That potential, with D3's dispersion, laid the sheet on the film and set the stack's height. Then r²SCAN+rVV10 relaxed its atoms for up to about eight steps at Γ, and r²SCAN at one other k-point lined up the sheet and the film's middle by the potentials at their atoms. The insulator's edges are medians over 6 cells of the glass alone, which PET-MAD quenched and r²SCAN relaxed. They are from PBE0 with 1/ε∞ of exact exchange, in one snapshot of PET-MAD's zero-point and 300 K vibrations. The sheet is cut from the 2H crystal, as r²SCAN+rVV10 relaxes that. Its edges are the free sheet's in HSE06, each moved as spin–orbit coupling moves r²SCAN's. The code is our DFT code, but for the crystal, the spin–orbit shifts and the glass's ε∞, which are VASP's.", "check_against_measurements": {"summary": "This method failed its check, against 20 barriers for holes by photoemission on MoS₂ and WS₂ of one or more layers. A change of insulator was 1.31 eV off (root mean square), where 0.5 was allowed and predicting no change gives 1.28. The values were 1.0 eV off, and the worst, one each of TiO₂ and ZnO, 2.5 eV. Three changes of channel on silica were 0.95 eV off, against 0.57. Six conduction edges by internal photoemission were from 0.4 eV too low to 1.4 eV too high. These figures are from before hydrogen was tethered to the anions in the melt. The channel's gap, which the barrier for electrons subtracts, is unchecked, as are the density, the permittivity and the bonds.", "properties": {}}, "caveats": ["The barriers rest on the dipoles of the film's faces, which the potential and the assumed amount of hydrogen set, and the standard errors leave that out. The potential feels no long-range field, and nothing keeps a film unpolarised. So a stack's barriers are for the film's middle, between faces whose own can differ by 2 eV. An insulator that is grown on a sheet may meet it quite differently, and its screening of the sheet's gap isn't included.", "A stack has a gap if r²SCAN gives it over 0.3 eV at its one k-point. The others are averaged in, and the mean is unsound if they are the majority.", "By our own rule, a cell is partly crystallised if its cations' strongest Bragg peak is over half a perfect crystal's. Glassy ones have 0.15 to 0.4 of it, and some lie between.", "The hybrid's gaps of these glasses can miss those of real films by about 2 eV either way. Silica's is 9.9 eV against a measured 8.9 (Afanas'ev and Stesmans, 2000).", "The quick quench leaves defects in some films, such as molecules of water, or silicon with under four anions."], "this_stack": {"electron_barrier_ev": null, "hole_barrier_ev": null, "r2scan_gap_at_one_k_point_ev": 0.171}, "mean_of_all_stacks": {"electron_barrier_ev": null, "hole_barrier_ev": null, "percent_with_a_gap": 25.0}, "partly_crystallised": false, "strongest_bragg_peak_of_the_cations": 0.285, "closest_pair_across_without_hydrogen": {"atoms": "S–O", "angstrom": 2.61}, "hydrogens_on_no_anion": 0, "oxygens_with_two_or_more_hydrogens": 0, "quench_ps": 15.3, "structure_from_learned_potential": {"lattice_angstrom": [[11.0, 0.0, 0.0], [-5.5, 9.526, 0.0], [0.0, 0.0, 23.672]], "sites_fractional": [["Mo", 0.1522, 0.6564, 0.0693], ["S", 0.8163, 0.3212, 0.0059], ["S", 0.8168, 0.3228, 0.1374], ["Mo", 0.3178, 0.9898, 0.0695], ["S", 0.9834, 0.6547, 0.0042], ["S", 0.9867, 0.6577, 0.1346], ["Mo", 0.1476, 0.1513, 0.0699], ["S", 0.8203, 0.8234, 0.0049], ["S", 0.8206, 0.8231, 0.1345], ["Mo", 0.3162, 0.4892, 0.0696], ["S", 0.9795, 0.1548, 0.0064], ["S", 0.984, 0.1553, 0.1364], ["Mo", 0.484, 0.8231, 0.0699], ["S", 0.1489, 0.4867, 0.0041], ["S", 0.1523, 0.4915, 0.1356], ["Mo", 0.485, 0.3216, 0.0707], ["S", 0.1507, 0.9883, 0.0035], ["S", 0.1519, 0.989, 0.1358], ["Mo", 0.6519, 0.6558, 0.0697], ["S", 0.3166, 0.3204, 0.0056], ["S", 0.3122, 0.3191, 0.1341], ["Mo", 0.8162, 0.988, 0.0709], ["S", 0.4843, 0.656, 0.004], ["S", 0.4838, 0.6559, 0.135], ["Mo", 0.6499, 0.1549, 0.0715], ["S", 0.3187, 0.8233, 0.0035], ["S", 0.3176, 0.8239, 0.1351], ["Mo", 0.8168, 0.4889, 0.0707], ["S", 0.4866, 0.1567, 0.0048], ["S", 0.4831, 0.1551, 0.1363], ["Mo", 0.987, 0.8236, 0.0697], ["S", 0.651, 0.4885, 0.0044], ["S", 0.6512, 0.4909, 0.1365], ["Mo", 0.9836, 0.3229, 0.0716], ["S", 0.6511, 0.9907, 0.0052], ["S", 0.6495, 0.9871, 0.1369], ["O", 0.914, 0.5531, 0.2614], ["Lu", 0.1582, 0.9692, 0.7813], ["Lu", 0.1611, 0.3561, 0.5013], ["Lu", 0.9291, 0.2034, 0.6134], ["O", 0.4941, 0.8048, 0.3391], ["O", 0.3855, 0.1303, 0.7705], ["O", 0.584, 0.591, 0.8106], ["Lu", 0.8009, 0.6471, 0.7869], ["N", 0.6946, 0.7438, 0.2614], ["O", 0.9633, 0.4329, 0.5803], ["N", 0.1863, 0.7108, 0.3552], ["Lu", 0.0292, 0.7096, 0.4097], ["O", 0.6564, 0.1238, 0.7263], ["Lu", 0.3485, 0.794, 0.6315], ["N", 0.8372, 0.9957, 0.369], ["O", 0.9779, 0.3526, 0.6852], ["O", 0.24, 0.7798, 0.4675], ["Lu", 0.3502, 0.704, 0.4149], ["Lu", 0.6001, 0.1861, 0.6357], ["O", 0.0188, 0.3334, 0.2506], ["O", 0.4188, 0.4296, 0.247], ["O", 0.697, 0.8358, 0.8994], ["O", 0.7006, 0.092, 0.2914], ["Lu", 0.181, 0.3592, 0.8358], ["O", 0.7305, 0.1474, 0.5784], ["Lu", 0.3603, 0.3995, 0.3925], ["O", 0.7382, 0.7539, 0.7234], ["O", 0.1881, 0.632, 0.6846], ["Lu", 0.6338, 0.0128, 0.3772], ["O", 0.2373, 0.0961, 0.5225], ["O", 0.7412, 0.166, 0.449], ["O", 0.2362, 0.5135, 0.5691], ["Lu", 0.0102, 0.202, 0.7347], ["O", 0.8604, 0.0633, 0.7961], ["O", 0.3845, 0.4021, 0.8756], ["O", 0.4888, 0.4136, 0.7213], ["O", 0.6674, 0.3561, 0.5627], ["Lu", 0.2265, 0.4679, 0.6596], ["O", 0.0081, 0.37, 0.7981], ["Lu", 0.7054, 0.9497, 0.734], ["O", 0.3044, 0.6795, 0.2502], ["Lu", 0.8191, 0.3438, 0.5146], ["O", 0.922, 0.586, 0.4883], ["O", 0.434, 0.2556, 0.4295], ["Lu", 0.4682, 0.2811, 0.5245], ["O", 0.9836, 0.899, 0.5757], ["O", 0.3515, 0.0428, 0.2679], ["O", 0.2577, 0.4647, 0.3279], ["O", 0.4301, 0.2485, 0.6193], ["Lu", 0.8099, 0.31, 0.2719], ["N", 0.3541, 0.5275, 0.462], ["O", 0.1842, 0.2009, 0.7771], ["O", 0.0783, 0.1692, 0.8897], ["Lu", 0.4616, 0.633, 0.2826], ["Lu", 0.8116, 0.343, 0.7547], ["O", 0.8134, 0.8134, 0.4824], ["O", 0.3913, 0.9959, 0.6579], ["O", 0.0286, 0.0728, 0.2737], ["Lu", 0.9081, 0.8684, 0.6617], ["O", 0.5563, 0.5706, 0.3576], ["O", 0.4804, 0.8149, 0.5628], ["Lu", 0.3097, 0.2143, 0.6968], ["O", 0.125, 0.9776, 0.6913], ["Lu", 0.501, 0.6366, 0.7322], ["Lu", 0.0146, 0.0065, 0.4984], ["O", 0.726, 0.3827, 0.6776], ["Lu", 0.3449, 0.8545, 0.2997], ["O", 0.5935, 0.5363, 0.546], ["Lu", 0.7131, 0.7752, 0.404], ["O", 0.5215, 0.8167, 0.7975], ["Lu", 0.2064, 0.9734, 0.6015], ["O", 0.2588, 0.5871, 0.8626], ["O", 0.9462, 0.5857, 0.7456], ["O", 0.4733, 0.0809, 0.5199], ["O", 0.4383, 0.0191, 0.3755], ["O", 0.5673, 0.8539, 0.4445], ["O", 0.9219, 0.3859, 0.3479], ["O", 0.6442, 0.3509, 0.3006], ["Lu", 0.7295, 0.5763, 0.3038], ["Lu", 0.6047, 0.4748, 0.6377], ["Lu", 0.9665, 0.5585, 0.6525], ["O", 0.9563, 0.8446, 0.822], ["Lu", 0.5118, 0.6926, 0.8658], ["Lu", 0.1195, 0.617, 0.5293], ["Lu", 0.8875, 0.9697, 0.8659], ["O", 0.2355, 0.8293, 0.784], ["N", 0.7087, 0.4126, 0.818], ["Lu", 0.4411, 0.9604, 0.7498], ["O", 0.1571, 0.254, 0.6575], ["Lu", 0.6064, 0.9955, 0.5158], ["O", 0.4977, 0.826, 0.6943], ["Lu", 0.4539, 0.2007, 0.3346], ["Lu", 0.1505, 0.6054, 0.7734], ["N", 0.1409, 0.7565, 0.5945], ["Lu", 0.4566, 0.6189, 0.5458], ["Lu", 0.1851, 0.2889, 0.261], ["O", 0.9894, 0.1663, 0.5334], ["O", 0.2804, 0.4989, 0.7545], ["O", 0.8543, 0.7048, 0.3689], ["O", 0.4522, 0.5671, 0.6415], ["Lu", 0.824, 0.6717, 0.54], ["Lu", 0.9371, 0.252, 0.4044], ["O", 0.2711, 0.2194, 0.3314], ["O", 0.8225, 0.6455, 0.6301], ["N", 0.8708, 0.0387, 0.6732], ["Lu", 0.8106, 0.9784, 0.2755], ["O", 0.1044, 0.9324, 0.4231], ["Lu", 0.0674, 0.0526, 0.361], ["Lu", 0.3187, 0.0079, 0.4533], ["O", 0.1151, 0.2192, 0.4242], ["O", 0.0263, 0.413, 0.4671], ["Lu", 0.1138, 0.5344, 0.2966], ["Lu", 0.4932, 0.3546, 0.8063], ["H", 0.4689, 0.424, 0.2149], ["H", 0.9388, 0.5964, 0.2245], ["H", 0.3285, 0.06, 0.2309], ["H", 0.7097, 0.7359, 0.2192], ["H", 0.371, 0.3642, 0.9134], ["H", 0.1149, 0.1788, 0.9273], ["H", 0.7372, 0.4069, 0.8584], ["H", 0.2164, 0.6002, 0.896]]}, "structure_after_r2scan": {"lattice_angstrom": [[11.0, 0.0, 0.0], [-5.5, 9.526, 0.0], [0.0, 0.0, 23.672]], "sites_fractional": [["Mo", 0.118, 0.6353, 0.0671], ["S", 0.783, 0.3008, 0.0032], ["S", 0.784, 0.3023, 0.1355], ["Mo", 0.2841, 0.9697, 0.0673], ["S", 0.9494, 0.6336, 0.0014], ["S", 0.9521, 0.6368, 0.1325], ["Mo", 0.1122, 0.132, 0.0679], ["S", 0.7843, 0.8016, 0.0022], ["S", 0.786, 0.8025, 0.1325], ["Mo", 0.2823, 0.4691, 0.0686], ["S", 0.9452, 0.1333, 0.0029], ["S", 0.9472, 0.1333, 0.1349], ["Mo", 0.4501, 0.8023, 0.068], ["S", 0.1162, 0.4669, 0.0018], ["S", 0.1175, 0.4709, 0.1343], ["Mo", 0.4494, 0.3011, 0.0692], ["S", 0.1165, 0.969, 0.001], ["S", 0.1169, 0.9676, 0.1337], ["Mo", 0.6177, 0.6352, 0.0677], ["S", 0.2817, 0.3007, 0.0041], ["S", 0.2763, 0.2972, 0.134], ["Mo", 0.7813, 0.9672, 0.0682], ["S", 0.4508, 0.6354, 0.0017], ["S", 0.4513, 0.6364, 0.1339], ["Mo", 0.6159, 0.1347, 0.0693], ["S", 0.2845, 0.8028, 0.0013], ["S", 0.2833, 0.8029, 0.1335], ["Mo", 0.7834, 0.4681, 0.0683], ["S", 0.4519, 0.1373, 0.0023], ["S", 0.4488, 0.1343, 0.1349], ["Mo", 0.9513, 0.8021, 0.0673], ["S", 0.6159, 0.4667, 0.0023], ["S", 0.6181, 0.4696, 0.1344], ["Mo", 0.9503, 0.3021, 0.069], ["S", 0.6164, 0.9695, 0.0023], ["S", 0.615, 0.9665, 0.1351], ["O", 0.9202, 0.5536, 0.2612], ["Lu", 0.168, 0.9773, 0.7821], ["Lu", 0.1731, 0.3659, 0.5021], ["Lu", 0.9392, 0.2107, 0.6138], ["O", 0.5021, 0.8066, 0.3386], ["O", 0.3965, 0.1379, 0.7727], ["O", 0.588, 0.6045, 0.8153], ["Lu", 0.8124, 0.6568, 0.7892], ["N", 0.7026, 0.7431, 0.2618], ["O", 0.9751, 0.4392, 0.5814], ["N", 0.1921, 0.7134, 0.3538], ["Lu", 0.0395, 0.7152, 0.4112], ["O", 0.6672, 0.1316, 0.7236], ["Lu", 0.3624, 0.8021, 0.6348], ["N", 0.8464, 0.9984, 0.3689], ["O", 0.9887, 0.3594, 0.6874], ["O", 0.2502, 0.7849, 0.4667], ["Lu", 0.3585, 0.7069, 0.4152], ["Lu", 0.6117, 0.1905, 0.6371], ["O", 0.0234, 0.3362, 0.2451], ["O", 0.4137, 0.4351, 0.2382], ["O", 0.7142, 0.8608, 0.9052], ["O", 0.7036, 0.0897, 0.289], ["Lu", 0.2013, 0.3737, 0.8342], ["O", 0.7418, 0.1553, 0.5782], ["Lu", 0.3674, 0.4019, 0.3931], ["O", 0.7485, 0.7591, 0.7253], ["O", 0.1936, 0.6372, 0.685], ["Lu", 0.6418, 0.0161, 0.3774], ["O", 0.2496, 0.1035, 0.5221], ["O", 0.7502, 0.1699, 0.4488], ["O", 0.2494, 0.525, 0.5692], ["Lu", 0.0216, 0.2074, 0.7346], ["O", 0.8677, 0.0728, 0.7954], ["O", 0.3774, 0.3598, 0.8775], ["O", 0.5053, 0.4203, 0.7225], ["O", 0.6765, 0.3611, 0.5639], ["Lu", 0.2353, 0.4752, 0.6591], ["O", 0.0236, 0.3826, 0.8008], ["Lu", 0.7136, 0.9565, 0.7331], ["O", 0.3108, 0.6825, 0.2482], ["Lu", 0.8299, 0.3507, 0.516], ["O", 0.9329, 0.5938, 0.49], ["O", 0.4417, 0.2582, 0.428], ["Lu", 0.478, 0.2852, 0.5246], ["O", 0.9969, 0.9064, 0.5763], ["O", 0.3443, 0.0405, 0.2685], ["O", 0.2623, 0.4655, 0.3264], ["O", 0.4379, 0.251, 0.619], ["Lu", 0.8135, 0.3074, 0.2711], ["N", 0.3657, 0.5339, 0.4614], ["O", 0.1951, 0.2076, 0.7784], ["O", 0.0808, 0.1885, 0.8927], ["Lu", 0.4675, 0.6344, 0.2827], ["Lu", 0.8236, 0.3484, 0.755], ["O", 0.8235, 0.824, 0.483], ["O", 0.4042, 0.0025, 0.6599], ["O", 0.0382, 0.0739, 0.2721], ["Lu", 0.921, 0.8752, 0.6624], ["O", 0.5621, 0.569, 0.3558], ["O", 0.5014, 0.825, 0.5675], ["Lu", 0.3221, 0.2231, 0.6972], ["O", 0.1373, 0.9857, 0.6926], ["Lu", 0.5125, 0.6299, 0.7301], ["Lu", 0.0271, 0.0155, 0.4992], ["O", 0.7394, 0.3901, 0.6778], ["Lu", 0.3524, 0.858, 0.2996], ["O", 0.6062, 0.5437, 0.5452], ["Lu", 0.7208, 0.7787, 0.4056], ["O", 0.549, 0.8757, 0.807], ["Lu", 0.2203, 0.9822, 0.6023], ["O", 0.2868, 0.5998, 0.8663], ["O", 0.9553, 0.5947, 0.7471], ["O", 0.4839, 0.0857, 0.5195], ["O", 0.4463, 0.0207, 0.3756], ["O", 0.5754, 0.8578, 0.4447], ["O", 0.9284, 0.3794, 0.3455], ["O", 0.6479, 0.3517, 0.2979], ["Lu", 0.7379, 0.5782, 0.3057], ["Lu", 0.6182, 0.4786, 0.6363], ["Lu", 0.9751, 0.5658, 0.6531], ["O", 0.9662, 0.8567, 0.8248], ["Lu", 0.5312, 0.7317, 0.8639], ["Lu", 0.1317, 0.6267, 0.5304], ["Lu", 0.9017, 0.9893, 0.8653], ["O", 0.2446, 0.8368, 0.7863], ["N", 0.7218, 0.4224, 0.8199], ["Lu", 0.4536, 0.9722, 0.7546], ["O", 0.1691, 0.2622, 0.6587], ["Lu", 0.6177, 0.0016, 0.5166], ["O", 0.4977, 0.8171, 0.7022], ["Lu", 0.4608, 0.2022, 0.3358], ["Lu", 0.1597, 0.6145, 0.7727], ["N", 0.1553, 0.765, 0.5959], ["Lu", 0.4701, 0.6269, 0.5463], ["Lu", 0.1906, 0.2932, 0.2615], ["O", 0.0002, 0.1752, 0.5332], ["O", 0.2935, 0.5084, 0.7551], ["O", 0.86, 0.7036, 0.3714], ["O", 0.4626, 0.5668, 0.6408], ["Lu", 0.836, 0.6822, 0.5401], ["Lu", 0.9465, 0.2553, 0.4061], ["O", 0.2804, 0.2237, 0.3296], ["O", 0.8332, 0.6527, 0.63], ["N", 0.8809, 0.0437, 0.673], ["Lu", 0.8193, 0.9797, 0.2773], ["O", 0.1137, 0.9377, 0.4237], ["Lu", 0.0785, 0.058, 0.3619], ["Lu", 0.3287, 0.012, 0.4538], ["O", 0.1254, 0.2227, 0.4243], ["O", 0.0367, 0.4204, 0.4667], ["Lu", 0.1193, 0.5376, 0.2962], ["Lu", 0.5059, 0.3572, 0.8079], ["H", 0.4771, 0.4132, 0.2186], ["H", 0.9472, 0.6037, 0.2257], ["H", 0.2677, 0.0429, 0.2499], ["H", 0.7293, 0.7417, 0.2205], ["H", 0.4219, 0.3997, 0.9129], ["H", 0.1564, 0.1907, 0.914], ["H", 0.7608, 0.4167, 0.8585], ["H", 0.2395, 0.6106, 0.8985]]}, "definitions": "The barrier for holes is the channel's valence edge less the insulator's, and that for electrons is the insulator's conduction edge less the channel's. By our own rule, the glass's valence edge passes over one filled level for every 20 anions, which in oxides usually puts it 0.2 to 0.7 eV under the highest, and with nitrogen can put it further. Its conduction edge passes over up to as many empty levels that are spread over fewer than ten atoms.", "notes_on_the_results": {"why_null": "Most of this design's stacks have no gap, so charge can cross their interfaces and pin the line-up. The mean barriers are left null, as are those of each stack with no gap."}, "run_times": ["r²SCAN and HSE06 on the channel in our DFT code, 2 runs (3 to 12 atoms): 8 to 30 s each on 16 vCPUs (AMD EPYC, Intel Xeon).", "melt, quench and vibrations of the glass with PET-MAD, 6 runs (102 atoms): 1,807 to 3,813 s each on 4 vCPUs (AMD EPYC).", "r²SCAN relaxation of the glass in our DFT code, 6 runs (102 atoms): 217 to 695 s each on 16 vCPUs (AMD EPYC).", "levels of the glass in our DFT code, once with HSE06 and twice with dielectric-dependent PBE0, 6 runs (102 atoms): 584 to 1,230 s each on 16 vCPUs (AMD EPYC, Intel Xeon).", "melt and quench of the film with PET-MAD, 16 runs (121 atoms): 1,687 to 3,472 s each on 4 vCPUs (AMD EPYC).", "relaxation of the sheet on the film with PET-MAD and D3, 16 runs (157 atoms): 213 to 610 s each on 4 vCPUs (AMD EPYC, Intel Xeon).", "r²SCAN+rVV10 relaxation of the stack in our DFT code, 16 runs (157 atoms): 114 to 270 s each on 16 vCPUs (AMD EPYC, Intel Xeon)."]}